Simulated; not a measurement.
{"formula": "BaCuP2O7", "space_group": "P-1", "property": "core-level shift in X-ray photoemission", "of": {"line": "Ba 3d", "reference": "barium, in space group 229"}, "method": {"name": "r²SCAN without spin–orbit coupling, with a core electron taken out of one atom in a supercell of 88 atoms, and the valence electrons relaxed (ΔSCF). Our own script subtracts the reference crystal's result", "program": "VASP 6.6.1, with our DFT code and pydefect 0.10.1 for a charged supercell's images", "known_error": "Our only tests on magnets were ten lines of Fe, Co, Ni, NiO, Co₃Sn₂S₂, CuBi₂O₄ and VN (to which r²SCAN gives moments), of which divalent Cu's lay 1.5 eV below the measured one, and the others from 0.7 below to 0.4 above, while in ionic oxides without moments most lines were about 1 eV too high."}, "notes": ["The spins were started in the crystal's antiferromagnetic order. The reference, barium, is calculated with no moments allowed, so any shift includes what the moments themselves do.", "The hole leaves the supercell charged. The screening part includes a correction of +0.60 eV for its periodic images, with the electrons' permittivity of 2.9 to 3.6 that our DFT code gives in PBEsol+U.", "Counted from the valence band's top, as the known error's measurements of such crystals are too, a shift tells as much of that top as of the atom's charge. Counted from the Fermi level, as most spectra are, the line would lie higher by up to that top's real distance from the conduction band. The top is r²SCAN's, whose error differs between kinds of state, so a small shift between two crystals with unlike tops may be the functional's.", "A positive shift is a higher binding energy than the reference's. The initial-state part is from the level's depth in the ground state, and the screening part is positive where the hole is screened less well than in the reference. Satellites, vibrations and surfaces are left out.", "The level's depth is from the crystal's own cell, and the screening part from two runs of the supercell with the same settings, with the hole and without. There the hole's atom is a species of its own, and the others may have softer PAW files.", "The reference was calculated at its measured structure.", "The remaining notes are on the crystal's structure and ground state.", "r²SCAN can choose the wrong magnetic order, or give one to a crystal that really has none."], "caution": "The crystal's structure or ground state is in some doubt; see the notes after the results.", "structure": {"cell": {"a": 5.225, "b": 7.424, "c": 7.598, "alpha": 103.07, "beta": 91.39, "gamma": 95.76}, "sites": [["Ba", "2i", 0.1943, 0.2764, 0.4267], ["Cu", "2i", 0.18, 0.1441, 0.9017], ["P", "2i", 0.2886, 0.6885, 0.902], ["P", "2i", 0.3108, 0.7662, 0.283], ["O", "2i", 0.0874, 0.888, 0.295], ["O", "2i", 0.0911, 0.8326, 0.9163], ["O", "2i", 0.2183, 0.5234, 0.75], ["O", "2i", 0.274, 0.6205, 0.0898], ["O", "2i", 0.2986, 0.6563, 0.4275], ["O", "2i", 0.4279, 0.1189, 0.711], ["O", "2i", 0.4365, 0.2191, 0.1012]], "relaxed_in": "r²SCAN", "starting_structure": "a measured one from the Crystallography Open Database"}, "values": {"binding_energy_from_the_valence_band_top_eV": 778.57, "binding_energy_shift_eV": -1.93, "initial_state_part_eV": -4.32, "screening_part_eV": 2.39, "counted_from": "the valence band's top", "reference_counted_from": "the Fermi level"}, "ground_state": {"method": "r²SCAN", "program": "our DFT code", "energy_above_hull_meV_per_atom": 0, "magnetic_order": "antiferromagnetic"}, "notes_on_the_results": {"notes": ["The remaining notes are on the crystal's structure and ground state.", "Without a U, the gap in r²SCAN of a compound with moments on an open d shell can be several times too narrow."]}, "run_times": {"this_property": ["Our DFT code, PBEsol+U DFPT permittivity and Born charges with their ground state (44 atoms, 36 k-points, further k-points of its own for the field's response, spin-polarised): 2.9 min on 16 vCPUs (AMD EPYC).", "pydefect, image-charge correction: 1 s on 4 vCPUs (Intel Xeon).", "Its runs, timed or not, include those on its reference."]}}